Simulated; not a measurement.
{"formula": "Tl2Pb3US6", "space_group": "C2/m", "property": "band gap", "method": {"name": "HSE06, without phonons or spin–orbit coupling", "program": "our DFT code", "known_error": "We have no test on such magnets, and in our tests on four magnetic dioxides of actinides HSE06 missed the measured gap by 0.3 eV on average."}, "notes": ["Whether the gap is direct is judged in the zone of the magnetic cell, which is twice as large as the crystal's primitive cell and folds its bands.", "Spin–orbit coupling, which is left out, may narrow this gap.", "In our tests on 186 insulators with lead, it took 0.3 eV off the gap in the median, and up to 1.4.", "HSE06 with spin–orbit coupling isn't set up here for magnets.", "The remaining notes are on the crystal's structure and ground state.", "A partly filled 5f shell has several states in r²SCAN, and a calculation can end in one that is up to 0.1 eV per atom above the lowest, with another gap and another ranking of the magnetic orders.", "The ground state's moments on uranium are the spins alone, without the orbital moments that spin–orbit coupling brings. The real moments on uranium, and their order, may be quite different, or they may vanish.", "r²SCAN puts the filled 5f levels of uranium too high and the empty ones too low, so the real gap may be much wider than r²SCAN's.", "The ground state's two gaps alone don't show whether spin–orbit coupling has inverted the bands.", "r²SCAN+rVV10 can choose the wrong magnetic order, or give one to a crystal that really has none."], "caution": "The crystal's structure or ground state is in some doubt; see the notes after the results.", "structure": {"cell": {"a": 7.466, "b": 12.929, "c": 7.179, "beta": 110.11}, "sites": [["Tl", "4g", 0, 0.1691, 0], ["Pb", "2c", 0, 0, 0.5], ["Pb", "4h", 0, 0.3403, 0.5], ["U", "2b", 0, 0.5, 0], ["S", "4i", 0.2864, 0, 0.2591], ["S", "8j", 0.225, 0.3553, 0.2396]], "relaxed_in": "r²SCAN+rVV10", "starting_structure": "a calculated one from the Alexandria database"}, "values": {"band_gap_eV": 1.8, "gap_type": "indirect", "least_direct_gap_eV": 2.07, "band_gap_with_spin_orbit_eV": null}, "ground_state": {"method": "r²SCAN+rVV10", "program": "our DFT code", "energy_above_hull_meV_per_atom": 23, "band_gap_eV": 1.0, "band_gap_with_spin_orbit_eV": 0.57, "magnetic_order": "antiferromagnetic", "kind_of_order_is_decided_in_this_method": false}, "repeats": [{"of": "relaxation and ground state", "report": ["Where the record gives no value, any figure that this repeat has for it isn't a value either.", "VASP relaxed Tl₂Pb₃US₆ again in r²SCAN+rVV10, from our DFT code's structure but with its own starting spins, with VASP's own PAW files and energies of the elements. Our DFT code's values are in brackets.", "It has space group C2/m, with a = 7.473 Å (7.466 Å), b = 12.937 Å (12.929 Å), c = 7.178 Å (7.179 Å), β = 110.11° (110.11°), and no atom shifted by more than 0.004 Å within the cell.", "Formation energy: −0.902 eV per atom (−0.890).", "Volume: 27.15 Å³ per atom (27.11).", "Gap in HSE06: 1.81 eV (1.80).", "Gap in r²SCAN+rVV10: 0.90 eV (1.00).", "Net moment: 2.00 μB per formula unit (0.00).", "Largest site moment: 1.94 μB (1.94).", "Magnetism: undecided, since the lowest states are too close to rank with confidence. One has opposed spins and no net moment, and the results here are for another, which is ferromagnetic, with a net moment of 2.00 μB per formula unit (μ₀M = 0.072 T). The moments within atomic spheres, whose radii are about 0.4 of each atom's shortest bond and so grow with it, are U 1.94, S2 −0.04 μB.", "This is the lowest state, but for one that is told of below, found from seven collinear starts. On the structure relaxed from parallel spins, rougher runs with fewer k-points give the states these energies in meV per U, by the share of U–U pairs that are opposed: all at 7.18 Å and 2/3 at 7.47 Å, −325; none at 7.18 Å and 2/3 at 7.47 Å, −325; all at 7.18 Å and none at 7.47 Å, −300; parallel, 0. With each relaxed and with the full k-points, the best other state lies 0.1 meV per U higher. The list leaves out further states, from −301 up.", "The rougher runs and the final ones disagree by far more than their k-points explain, so they probably reached different fillings of the orbitals. So the differences from parallel spins in the list aren't couplings of the spins and aren't counted as such, and the order is in doubt.", "An earlier run with moments ended about 27 meV per atom below this state, in a state of the electrons that the final runs didn't find again. So the energy here is probably too high by about that, and the differences between the orders are in doubt and aren't counted as couplings."], "run_times": {"this_calculation": ["The learned potential PET-OMat, finite-difference Hessian to precondition DFT's relaxation, 5 runs: from 9 s to 13 s (both of those: 24 atoms) on 4 vCPUs, summing to 55 s."]}}], "notes_on_the_results": {"notes": ["The remaining notes are on the crystal's structure and ground state.", "The magnetic order is undecided, since the orders that were compared may have ended in different structures or states."]}, "run_times": {"this_property": ["Our DFT code, HSE06 single point with band energies, 2 runs (24 atoms, 12 k-points, bands at 7 k-points, spin-polarised): 26 to 32 min each on 32 vCPUs (Intel Xeon).", "Our DFT code, PBEsol+U single point, 2 runs (24 atoms, 4 k-points, spin-polarised): 26 s to 7.3 min each on 4 vCPUs (Intel Xeon).", "Our DFT code, PBEsol+U search for the lowest filling of the orbitals (24 atoms, 4 k-points, spin-polarised, light settings): 5.8 min on 4 vCPUs (Intel Xeon).", "Together these used 32 vCPU-hours."]}}